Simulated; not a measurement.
{"formula": "K3CeAc2Se6", "space_group": "C2/m", "property": "refractive index and optical absorption", "method": {"name": "r²SCAN+rVV10 by independent particles, moved to HSE06's gap, without excitons, local fields, phonons or spin–orbit coupling", "program": "dft", "known_error": "We have no test on magnets, and in our tests on 54 other crystals with direct gaps over 1.2 eV, it missed the refractive index measured below the gap by 3% on average."}, "notes": ["Spin–orbit coupling, which is left out, splits a partly filled f shell, and may change the gap and this spectrum markedly.", "The onsets share the error of HSE06's gap. We have no test on such magnets, and in our tests on 44 magnetic insulators of 3d metals HSE06 missed the measured gap by 0.7 eV on average.", "Coordinates of k are in the reciprocal axes of the conventional cell.", "The remaining notes are on the crystal's structure and ground state.", "r²SCAN leaves the 4f electron of trivalent Ce at the Fermi level, which can make an insulator a metal. A partly filled 4f shell has several states in r²SCAN, and a calculation can end in one that is up to 0.1 eV per atom above the lowest.", "r²SCAN+rVV10 can choose the wrong magnetic order, or give one to a crystal that really has none."], "caution": "Some of these results are doubtful; see the notes after them.", "structure": {"cell": {"a": 7.779, "b": 13.476, "c": 7.991, "beta": 108.99}, "sites": [["K", "2a", 0, 0, 0], ["K", "4g", 0, 0.3326, 0], ["Ce", "2d", 0, 0.5, 0.5], ["Ac", "4h", 0, 0.1666, 0.5], ["Se", "4i", 0.2498, 0, 0.7189], ["Se", "8j", 0.2352, 0.3381, 0.7197]], "relaxed_in": "r²SCAN+rVV10", "starting_structure": "a calculated one from the Alexandria database"}, "values": {"refractive_index_at_long_wavelengths": 2.01, "electronic_permittivity": 4.06, "refractive_index_at_589_nm": 2.07, "refractive_index_at_589_nm_by_polarisation": {"perpendicular to the ab plane": 2.0, "along b": 2.1, "along a": 2.1}, "birefringence_at_long_wavelengths": 0.087, "birefringence_at_589_nm": 0.099, "abbe_number": 27, "onset_of_direct_absorption_at_1_per_μm_eV": 4.99, "onset_above_band_gap_eV": 1.83, "onset_of_direct_absorption_at_10_per_μm_eV": 5.31, "direct_absorption_at_589_nm_per_μm": 0, "efficiency_of_an_ideal_solar_cell_0.5_μm_thick_by_direct_absorption_percent": 0.6}, "ground_state": {"method": "r²SCAN+rVV10", "program": "dft", "energy_above_hull_meV_per_atom": 3, "magnetic_order": "ferromagnetic", "kind_of_order_is_decided_in_this_method": false}, "notes_on_the_results": {"notes": ["Every transition is moved up by 2.24 eV, which makes the least direct gap 3.33 eV, as in HSE06. The band gap in HSE06 is 3.16 eV, and without a phonon or the flip of a spin nothing is absorbed between the two.", "The transition across r²SCAN+rVV10's least direct gap, at the zone-boundary point k = (0, 1, 0.5), is forbidden or nearly so: its Kane energy 2|p|²/m is under 0.01 eV. The first transition at that point whose mean Kane energy is 1 eV or more lies 2.46 eV higher.", "Direct absorption that is under 1 per μm, but can still matter in a thick piece, begins at the least direct gap of 3.33 eV.", "Some polarisation reaches 1 per μm at 3.35 eV, but from 3.40 to 4.98 eV none does, and only at 5.01 eV do they all. The first polarisation lies along a and the last perpendicular to the ab plane, 87° apart. In between, the strongest absorption falls back to 0.08 per μm, at 4.76 eV.", "Up to 10 eV, the mean ε₂, smoothed by 0.1 eV, has peaks of 5.5 at 6.2 eV and 7.9 at 8.5 eV.", "Sunlight (AM1.5G) offers 1.2 mA/cm² above the band gap of 3.16 eV, of which a film 500 nm thick on a mirror, with no reflection at its front, absorbs 0.2 by direct transitions. With only the radiative loss of a perfect absorber with that gap, a film's efficiency would be 0.6%. That is as uncertain as the absorption near the edge.", "The shift exceeds the gap that it corrects, so the strength of the absorption near the edge is uncertain. Where that absorption is strong, the index is uncertain too, even at long wavelengths. In a magnet one shift for all transitions is crude, and those within an ion's own shell, which colour many such crystals, are missing. r²SCAN+rVV10 misplaces the f levels of Ce, so the transitions from or to them are unreliable.", "A weaker band lies below the main absorption, and the onset at 1 per μm may be either's.", "The remaining notes are on the crystal's structure and ground state.", "The magnetic order is undecided, since the lowest states are too close to rank with confidence. The spins lie 7.8 Å or more apart and hardly couple, so they would be paramagnetic at all but the lowest temperatures.", "Beside the open 4f shell of trivalent Ce, the gap in r²SCAN+rVV10 usually opens at the 4f levels, and one of this size was typically a third of HSE06's in our tests."]}, "run_times": {"this_property": ["HSE06 single point with band energies, with its SCF unconverged, 2 runs (12 atoms, 18 k-points, bands at 6 k-points, spin-polarised): 78 s to 2.1 min each on 32 vCPUs (Intel Xeon).", "PBEsol+U single point, 2 runs (12 atoms, 8 k-points, spin-polarised): 10 to 11 s each on 4 vCPUs (AMD EPYC).", "PBEsol+U search for the lowest filling of the orbitals (12 atoms, 8 k-points, spin-polarised, light settings): 23 s on 4 vCPUs (AMD EPYC).", "HSE06 single point with band energies (12 atoms, 18 k-points, bands at 6 k-points, spin-polarised): 7.2 min on 32 vCPUs (Intel Xeon).", "r²SCAN+rVV10 single point with independent-particle optics, 2 runs (12 atoms, 108 k-points, spin-polarised): 2.7 min (1 k-point for the optics, 56 empty bands) and 23 min (105 empty bands, k·p interpolation between the k-points) on 16 vCPUs (Intel Xeon).", "Together these used 13 vCPU-hours."]}}